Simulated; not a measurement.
{"formula": "Ti4NiRu3", "space_group": "Pmmm", "property": "plasma frequency and Fermi velocity", "method": {"name": "r²SCAN", "program": "The DFT code and BoltzTraP2 26.3.1", "known_error": "In our tests on 28 metals, its plasma frequencies missed the measured ones by 13% in the median and were mostly too high, most of all in the magnets Fe and FeSn, at 1.7 and 2.6 times the measured."}, "notes": ["BoltzTraP2 interpolated the bands from 2735 irreducible k-points. The sums over the Fermi surface are at 300 K, without spin–orbit coupling. The plasma frequency is Drude's, unscreened. All electrons are taken to have one mean free path λ, which isn't calculated. Correlations that make electrons heavier are left out.", "These are the figures of the magnetic order that is given, and can change much with that order.", "The remaining notes are on the crystal's structure and ground state.", "r²SCAN can give a metal moments that are too large, or that the real one lacks, and can choose the wrong order."], "values": {"plasma_frequency_eV": 3.57, "rms_fermi_velocity_1e5_m_per_s": 4.49, "resistivity_times_mean_free_path_1e-16_ohm_m2": 18.3, "lowest_plasma_frequency_eV": 2.57, "highest_plasma_frequency_eV": 4.07, "resistivity_times_mean_free_path_along_best_axis_1e-16_ohm_m2": 14.5, "resistivity_times_mean_free_path_along_worst_axis_1e-16_ohm_m2": 35.0}, "structure": {"cell": {"a": 3.072, "b": 4.301, "c": 8.607}, "sites": [["Ti", "1a", 0, 0, 0], ["Ti", "1c", 0, 0, 0.5], ["Ti", "2r", 0, 0.5, 0.2474], ["Ni", "1f", 0.5, 0.5, 0], ["Ru", "1h", 0.5, 0.5, 0.5], ["Ru", "2s", 0.5, 0, 0.2471]], "relaxed_in": "r²SCAN", "starting_structure": "a calculated one from the Alexandria database"}, "ground_state": {"method": "r²SCAN", "program": "dft", "energy_above_hull_meV_per_atom": 31, "magnetic_order": "antiferromagnetic"}, "notes_on_the_results": {"notes": ["The plasma frequency is 4.07 eV along a, 3.89 along b and 2.57 along c, with a root mean square of 3.57. On their own k-mesh, these sums have 0.34 states per eV and atom at the Fermi level.", "The resistivity times λ is 14.5 × 10⁻¹⁶ Ω m² along a, 15.1 along b and 35.0 along c, with a harmonic mean of 18.3."]}, "run_times": {"this_property": ["r²SCAN single point with band energies, 19 runs (16 atoms, 384 k-points, spin-polarised): from 45 s (bands at 175 k-points) to 91 s (bands at 320 k-points) on 16 vCPUs (AMD EPYC), summing to 23 min.", "BoltzTraP2, band interpolation and Boltzmann transport, 5 runs (16 atoms, 22 bands): from 7 s (65 irreducible k-points) to 55 s (2,735 irreducible k-points) on 4 vCPUs (AMD EPYC), summing to 92 s.", "Together these used 6.3 vCPU-hours."]}}